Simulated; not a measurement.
{"formula": "Ca2MnScO6", "space_group": "P2_1/c", "property": "orbital make-up of the electronic states", "method": {"name": "r²SCAN+U (U = 1.7 eV on Mn), with Löwdin's projections of the states", "program": "our DFT code", "known_error": "In our tests on eleven compounds of Cr to Ni, VASP's U, which acts on other orbitals than our DFT code's, gave the d states 1 to 9 points more of the valence edge, in one made the lowest empty state another band's, and moved the d states' centre up by up to 0.4 eV and the anion's p down by up to 0.6 in the five where those were compared, while another choice of orbitals often changes a share by 10 to 60% of itself."}, "notes": ["Our DFT code projects the states on free atoms' orbitals, made orthogonal by Löwdin's method, and our own script averages over energy, so counts and shares are approximate.", "A shell's centre is the mean energy of the middle 80% of its filled states, over all its element's atoms, and its marks are the means around their 10% and 90% points. Its count includes its share of the bonds, so a formally empty shell has one too.", "What a shell has below the lowest energy that is counted, as in the 2s bands of N, O and F, is left out, so its count can be short.", "Energies are from the Fermi level, and states are counted down to −12 eV. A shell may have gaps between its marks, so its centre is a mean and needn't be a level. Weight in a distant band can pull a mark far out, and the centre too.", "The U lowers the filled states of the shell that it acts on and raises the empty ones, so these figures depend on its size.", "Densities of states are of both spins, and are converged to about 5%, except beside narrow peaks and in dips. Those at the Fermi level are averaged over about 0.1 eV, so beside a steep edge they take in its tail.", "The rest of the states lies in shells that aren't named, such as most elements' outer s, or in no orbital, as between the atoms. Most metals' empty p shells aren't projected on, so their neighbours' counts and shares take in part of that weight.", "The empty d shell of Ca is projected on for the shares, and not for the counts.", "The d shells of Ca and Sc are wide enough to take in part of the neighbours' states, so their weight in the filled states and at the Fermi level can be too high.", "The remaining notes are on the crystal's structure and ground state.", "r²SCAN+U can choose the wrong magnetic order, or give one to a crystal that really has none."], "caution": "The crystal's structure or ground state is in some doubt; see the notes after the results.", "structure": {"cell": {"a": 5.404, "b": 5.523, "c": 9.329, "beta": 125.16}, "sites": [["Ca", "4e", 0.2355, 0.0486, 0.7497], ["Mn", "2a", 0, 0, 0], ["Sc", "2d", 0.5, 0, 0.5], ["O", "4e", 0.1478, 0.2224, 0.4521], ["O", "4e", 0.2339, 0.7001, 0.456], ["O", "4e", 0.3262, 0.0226, 0.2371]], "relaxed_in": "r²SCAN+U (U = 1.7 eV on Mn)", "starting_structure": "a calculated one from the Alexandria database"}, "values": {"filled_shells": {"Mn 3d": {"electrons_per_atom": 4.7, "centre_eV": -3.7, "lower_mark_eV": -4.8, "upper_mark_eV": -0.9}, "Sc 3d": {"electrons_per_atom": 1.3, "centre_eV": -2.47, "lower_mark_eV": -4.1, "upper_mark_eV": -0.9}, "O 2p": {"electrons_per_atom": 5.0, "centre_eV": -1.91, "lower_mark_eV": -4.0, "upper_mark_eV": -0.3}}, "states_at_the_fermi_level_per_eV_per_atom": 0.76, "mean_states_per_eV_per_atom_in_ranges_from_the_fermi_level": {"−1.5 to 0 eV": 1.01, "−0.3 to 0 eV": 0.97, "0 to 0.3 eV": 0.34, "0 to 1.5 eV": 0.068}, "shares_at_the_fermi_level_percent": {"O 2p": 88, "Mn 3d": 8, "Ca 3d": 2, "Sc 3d": 1, "the rest": 2}, "states_at_the_fermi_level_per_eV_per_atom_of_its_element": {"Ca 3d": 0.076, "Mn 3d": 0.62, "Sc 3d": 0.046, "O 2p": 1.11}}, "ground_state": {"method": "r²SCAN+U", "program": "our DFT code", "energy_above_hull_meV_per_atom": 77, "magnetic_order": "ferromagnetic"}, "notes_on_the_results": {"notes": ["Within 1.5 eV of the Fermi level the density of states, per eV and atom and averaged over about 0.1 eV, is highest (1.32) at −0.45 eV. It stays above half of that from −1.93 to +0.08 eV, which reaches beyond those 1.5 eV. Within 1.5 eV of the Fermi level it is lowest (0.000) at +1.45 eV.", "The remaining notes are on the crystal's structure and ground state.", "The electrons with a U may settle in several states, and this is the lowest that a search found in this cell.", "The crystal comes out as a metal with its U, which suits insulators: a U favours moments, and an order of charges or orbitals that would open a gap can be missed."]}, "run_times": {"this_property": ["Our DFT code, r²SCAN+U single point with density of states, 2 runs (20 atoms, 245 k-points, 1,296-point k-mesh for the density of states, spin-polarised): 2.0 to 2.2 min each on 16 vCPUs (AMD EPYC).", "Of these, the runs added for the analysis of the shells (methods run: r²SCAN+U) used 35 vCPU-minutes.", "Of these, the runs added for the analysis of the Fermi level (methods run: r²SCAN+U) used 33 vCPU-minutes.", "A calculation may also rest on runs that weren't added for it."]}}